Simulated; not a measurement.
{"formula": "SrSO4", "space_group": "Pnma", "property": "point defect", "of": {"defect": "F on O's site", "site": ["O", "4c", 0.1952, 0.25, 0.542]}, "method": {"name": "r²SCAN supercell at one k-point, searched from several starting structures in PBEsol, corrected for its size, and set against HSE06's band edges", "program": "VASP 6.6.1, with our DFT code for the band edges and the permittivity, and pydefect 0.10.1 for the correction", "known_error": "Twenty donors' levels were 0.15 eV from measured ones on average, but the seven deeper than 0.1 eV were 0.4 off and the worst 1.4, and localised holes were up to 0.8 eV too deep; formation energies were 0.5 eV off for Schottky and Frenkel pairs, nearly all in halides, and a like calculation of neutral oxygen vacancies was 0.8 eV off."}, "notes": ["The remaining notes are on the crystal's structure and ground state.", "The gap in r²SCAN is typically 20 to 30% too narrow, by our tests."], "caution": "Some of these results are doubtful; see the notes after them.", "structure": {"cell": {"a": 8.361, "b": 5.353, "c": 6.883}, "sites": [["Sr", "4c", 0.1838, 0.25, 0.1572], ["S", "4c", 0.0629, 0.25, 0.6842], ["O", "4c", 0.1952, 0.25, 0.542], ["O", "4c", 0.4057, 0.25, 0.9095], ["O", "8d", 0.0781, 0.0249, 0.8104]], "relaxed_in": "r²SCAN", "starting_structure": "a measured one from the Crystallography Open Database"}, "values": {"host_band_gap_eV": 8.09, "stable_charges": [1, 0, -1], "transition_levels": [{"charges": "+1/0", "above_valence_band_eV": null, "below_conduction_band_eV": null}, {"charges": "0/-1", "above_valence_band_eV": 3.6, "below_conduction_band_eV": 4.5, "kind": "hole localised at the defect"}], "formation_energy_with_fermi_level_at_valence_band_top_eV": {"+1": -2.08, "0": 1.2, "-1": 4.79}, "formation_energy_with_fermi_level_in_mid_gap_eV": 0.75, "growth_for_these_energies": {"favours_the_defect": "most", "chemical_potentials_from_elements_at_0_K_eV": {"F": -2.42, "O": -1.66}, "in_equilibrium_with": ["elemental S", "solid SrF₂ from the Materials Project", "solid SO₂F₂ from the Materials Project"]}, "unpaired_electrons": {"+1": 0, "0": 1, "-1": 0}}, "ground_state": {"method": "r²SCAN", "program": "our DFT code", "energy_above_hull_meV_per_atom": 0, "magnetic_order": "none"}, "notes_on_the_results": {"notes": ["Charges from +1 to −1 were calculated, in a supercell of 96 atoms whose images lie 10.8 Å apart. There, at one mean-value k-point, away from Γ, VASP relaxed 13 defect structures with PBEsol, and then, with r²SCAN, the best at each charge that the defect held. A relaxation stops, often at its first step in the second functional, once it is predicted to gain under 4 meV more in the first or 8 meV in the second, and that gain is counted. One that runs out of steps may have up to 50 meV left. The size correction (after Kumagai and Oba) uses a static permittivity of 8 to 38 by axis. Of three sites it is on the one that is lowest at a charge of +1, by 0.06 and 0.08 eV in PBEsol. Its other charges were started only there, and on another site its levels may differ.", "Aligned by the mean electrostatic potential, HSE06's valence-band top lies 0.84 eV below r²SCAN's, and its conduction-band bottom 0.30 eV above r²SCAN's, whose gap is 6.96 eV with the supercell's settings. Unless it is said below, a deep level stays put while those edges move, so its depth changes by that edge's shift.", "The level (+1/0) isn't settled, since if the localised hole comes out too deep, it comes out too near the valence band. The crossing (+1/−1) doesn't depend on that, and lies 3.44 eV above the valence-band top. At the level (0/−1) the hole is localised on and around one S (one with 3 O neighbours). Its energy is taken from the orbital that it empties, in the distorted cell with that orbital filled, since r²SCAN would spread it out, and moves with the valence-band top from r²SCAN to HSE06. In our tests holes that spread this far over their neighbours came out 0.2 to 0.3 eV too deep in a cell of the usual size.", "At a charge of +1, it has 1 S at 1.61 Å, where O had 1 S at 1.48 Å. At a charge of −1, it has 3 Sr at 2.51 to 2.62 Å, 7 O at 2.52 to 2.98 Å and 2 S at 2.56 to 2.93 Å, where O had 1 S at 1.48 Å, 2 O at 2.41 Å and 1 Sr at 2.65 Å, and lies 1.0 Å off the site, and one O atom has moved 0.8 Å away from the defect's site. At a charge of 0 the defect has the localised hole. 37% of its orbital is on one S, with 40% in all on three O and 18% on one F nearby. The S's 3 bonds to O, of 1.53 Å, shorten by 0.05 Å. The S moves 0.19 Å relative to those neighbours. Of the atoms that hold it, one F and one O close from 4.01 to 3.46 Å.", "The following capture's numbers are only for information, and aren't settled, since the carrier is loosely trapped, and in GaN such a one's emission came out 0.8 eV too low. At a charge of 0 the defect can capture an electron from the conduction-band bottom, which frees 4.50 eV. The atoms then move, by 5.1 amu^½ Å in mass-weighted distance, and give 2.29 eV to phonons, so the emission peaks at 2.21 eV. Of that relaxation, 0.54 eV is the correction for the cell's size, mostly for the ions' polarisation beyond it. The motion and its forces are only those within the cell. By the forces that set off that motion, the phonons' mean energy is 73 meV, and so the Huang–Rhys factor is 31. That makes the band 0.96 eV wide at half its height in the cold, and 1.02 eV at 300 K. The two states' parabolas cross 0.53 eV up, which is the classical barrier to capture without light. Any error in HSE06's gap passes into these energies.", "By this method a hole also traps itself in the perfect crystal, by 1.08 eV, so no more than the rest of its depth binds it to the defect.", "These numbers aren't settled, and are only for information. Counted from the valence-band top, the runs put the level (+1/0) at 3.27 eV.", "F₂ and O₂ are taken as no richer than at 1000 K and 1 bar, and all else is at 0 K. With the Fermi level less than 2.08 eV above the valence-band top, or less than 3.30 eV below the conduction-band bottom, its energy is below zero, so it would form until it had pushed the Fermi level back.", "The charge 0 is stable by only 0.16 eV, which is within this method's error, so it may not be stable at all. Only the nearest neighbours are listed, so longer bonds may be left out. HSE06 often makes so wide a gap too narrow, by a few tenths of an eV or, in the widest, by over 2 eV, so levels may lie further from one edge or both than is given, and one just inside the true gap may be missed. The edges' error also passes into the formation energies of charged states, and of those with a shallow or localised carrier.", "Another form of this crystal is 2 meV per atom lower, so this one may be unstable to a distortion that this supercell can't hold."]}, "run_times": {"this_property": ["Our DFT code, r²SCAN single point (24 atoms, 36 k-points): 10 s on 4 vCPUs (AMD EPYC).", "Our DFT code, HSE06 single point with band energies (24 atoms, 24 k-points, bands at 3 k-points): 70 s on 16 vCPUs (AMD EPYC).", "Our DFT code, r²SCAN single point with band energies (24 atoms, 90 k-points, bands at 4 k-points): 19 s on 4 vCPUs (AMD EPYC).", "Our DFT code, r²SCAN DFPT Γ-point phonons, permittivity and Born charges with their ground state (24 atoms, 36 k-points, further k-points of its own for the field's response): 47 s on 16 vCPUs (AMD EPYC).", "pydefect, finite-size charge corrections, 16 runs: 2 to 3 s each on 4 vCPUs (AMD EPYC), summing to 42 s.", "Its runs, timed or not, include those on the perfect crystal, and any on an element, but not those behind its hull of competing phases."]}}